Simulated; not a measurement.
{"series": "Core levels after adsorption of compounds of C on bare TiN(100)", "what_changes": "the ligands", "about": "These values are gathered from the members' own records, and the series may have further members that aren't given here. A pair of members is compared in the methods that have both. The methods disagree on it if two put it in opposite orders, each by more than any stated margin, and it's otherwise too close to tell if one is within that margin. Signs are counted likewise. A percentage is null where the mean size is within the margin. Agreement between methods doesn't show that they're right.", "quantities": [{"quantity": "F 1s binding energy from the Fermi level, in eV", "methods_and_checks": ["Plane-wave PAW DFT in VASP 6.6.1, as the difference of total energies with and without a core hole, corrected on a surface for the hole's periodic images. Each functional takes the same structure, which r²SCAN+rVV10 in our DFT code relaxed, mostly from a learned potential's proposal. Each element's binding energies are tied to one measured line, so the functionals' agreement on their size shows little, and it's their changes between members that test them. The runs have a frozen core, and on our test molecules r²SCAN's 2p shifts of Al, Si, P and S were on average 6 to 7% larger than all-electron PySCF's, by up to 0.6 eV, and some metals' were off by as large a share or more. A small shift whose initial- and final-state parts nearly cancel can be off by a larger one. A member with unlike atoms of an element gives the sort that its note names. Unless the quantity names an element, that atom can be of another element from one member to the next, as the one that binds comes first. Outside metals each face has its own zero, its vacuum level, so a change of binding energy between faces includes that of their potentials, and spectra wouldn't show it as it stands. Members can differ in their site and coverage, and their own records have the known errors."], "members": [{"member": "CH3F", "note": "1s of F in CH3F, bonded to C, and to Ti of the surface; its sort is unchecked against measurements", "r²SCAN": 688.06, "RPBE": 687.79, "PBEsol": 687.83}, {"member": "CH2F2", "note": "1s of F in CH2F2, bonded to C, and to Ti of the surface; its own record has a doubt; its sort is unchecked against measurements. With a hole in every cell the work function is under 2 eV, so the species probably draws too many electrons.", "r²SCAN": 689.05, "RPBE": 688.74, "PBEsol": 688.76}], "agreement": {"margin": 0.1, "all methods": {"on_each_member's_sign": {"agree": 2, "disagree": 0}, "on_each_pair's_order": {"agree": 1, "disagree": 0}}, "RPBE against r²SCAN": {"on_each_member's_sign": {"agree": 2, "disagree": 0}, "on_each_pair's_order": {"agree": 1, "disagree": 0}, "mean_difference": -0.29, "mean_absolute_difference_as_percent_of_the_mean_size": 0.0, "mean_absolute_difference_in_changes_between_members_as_percent_of_their_mean_size": 4.0}, "PBEsol against r²SCAN": {"on_each_member's_sign": {"agree": 2, "disagree": 0}, "on_each_pair's_order": {"agree": 1, "disagree": 0}, "mean_difference": -0.26, "mean_absolute_difference_as_percent_of_the_mean_size": 0.0, "mean_absolute_difference_in_changes_between_members_as_percent_of_their_mean_size": 6.1}}}, {"quantity": "shift of the named atom's line from the free molecule's, in eV", "methods_and_checks": ["Plane-wave PAW DFT in VASP 6.6.1, as the difference of total energies with and without a core hole, corrected on a surface for the hole's periodic images. Each functional takes the same structure, which r²SCAN+rVV10 in our DFT code relaxed, mostly from a learned potential's proposal. Each element's binding energies are tied to one measured line, so the functionals' agreement on their size shows little, and it's their changes between members that test them. The runs have a frozen core, and on our test molecules r²SCAN's 2p shifts of Al, Si, P and S were on average 6 to 7% larger than all-electron PySCF's, by up to 0.6 eV, and some metals' were off by as large a share or more. A small shift whose initial- and final-state parts nearly cancel can be off by a larger one. A member with unlike atoms of an element gives the sort that its note names. Unless the quantity names an element, that atom can be of another element from one member to the next, as the one that binds comes first. Outside metals each face has its own zero, its vacuum level, so a change of binding energy between faces includes that of their potentials, and spectra wouldn't show it as it stands. Members can differ in their site and coverage, and their own records have the known errors."], "members": [{"member": "CH3F", "note": "1s of F in CH3F, bonded to C, and to Ti of the surface; counted from free CH3F's F bonded to C; its sort is unchecked against measurements", "r²SCAN": -2.08, "RPBE": -2.42, "PBEsol": -2.23}, {"member": "CH2F2", "note": "1s of F in CH2F2, bonded to C, and to Ti of the surface; counted from free CH2F2's F bonded to C; its own record has a doubt; its sort is unchecked against measurements. With a hole in every cell the work function is under 2 eV, so the species probably draws too many electrons.", "r²SCAN": -1.95, "RPBE": -2.26, "PBEsol": -2.1}], "agreement": {"margin": 0.1, "all methods": {"on_each_member's_sign": {"agree": 2, "disagree": 0}, "on_each_pair's_order": {"agree": 1, "disagree": 0}}, "RPBE against r²SCAN": {"on_each_member's_sign": {"agree": 2, "disagree": 0}, "on_each_pair's_order": {"agree": 1, "disagree": 0}, "mean_difference": -0.325, "mean_absolute_difference_as_percent_of_the_mean_size": 16.1, "mean_absolute_difference_in_changes_between_members_as_percent_of_their_mean_size": 23.1}, "PBEsol against r²SCAN": {"on_each_member's_sign": {"agree": 2, "disagree": 0}, "on_each_pair's_order": {"agree": 1, "disagree": 0}, "mean_difference": -0.15, "mean_absolute_difference_as_percent_of_the_mean_size": 7.4, "mean_absolute_difference_in_changes_between_members_as_percent_of_their_mean_size": 0.0}}}, {"quantity": "C 1s binding energy from the Fermi level, in eV", "methods_and_checks": ["Plane-wave PAW DFT in VASP 6.6.1, as the difference of total energies with and without a core hole, corrected on a surface for the hole's periodic images. Each functional takes the same structure, which r²SCAN+rVV10 in our DFT code relaxed, mostly from a learned potential's proposal. Each element's binding energies are tied to one measured line, so the functionals' agreement on their size shows little, and it's their changes between members that test them. The runs have a frozen core, and on our test molecules r²SCAN's 2p shifts of Al, Si, P and S were on average 6 to 7% larger than all-electron PySCF's, by up to 0.6 eV, and some metals' were off by as large a share or more. A small shift whose initial- and final-state parts nearly cancel can be off by a larger one. A member with unlike atoms of an element gives the sort that its note names. Unless the quantity names an element, that atom can be of another element from one member to the next, as the one that binds comes first. Outside metals each face has its own zero, its vacuum level, so a change of binding energy between faces includes that of their potentials, and spectra wouldn't show it as it stands. Members can differ in their site and coverage, and their own records have the known errors."], "members": [{"member": "CH3F", "note": "1s of C in CH3F, bonded to 3 H and F; its own record has a doubt; its sort is unchecked against measurements. With a hole in every cell the work function is under 2 eV, so the species probably draws too many electrons.", "r²SCAN": 288.22, "RPBE": 287.95, "PBEsol": 287.87}, {"member": "CH2F2", "note": "1s of C in CH2F2, bonded to 2 H and 2 F; its own record has a doubt; its sort is unchecked against measurements. With a hole in every cell the work function is under 2 eV, so the species probably draws too many electrons.", "r²SCAN": 290.96, "RPBE": 290.55, "PBEsol": 290.5}], "agreement": {"margin": 0.1, "all methods": {"on_each_member's_sign": {"agree": 2, "disagree": 0}, "on_each_pair's_order": {"agree": 1, "disagree": 0}}, "RPBE against r²SCAN": {"on_each_member's_sign": {"agree": 2, "disagree": 0}, "on_each_pair's_order": {"agree": 1, "disagree": 0}, "mean_difference": -0.34, "mean_absolute_difference_as_percent_of_the_mean_size": 0.1, "mean_absolute_difference_in_changes_between_members_as_percent_of_their_mean_size": 5.1}, "PBEsol against r²SCAN": {"on_each_member's_sign": {"agree": 2, "disagree": 0}, "on_each_pair's_order": {"agree": 1, "disagree": 0}, "mean_difference": -0.405, "mean_absolute_difference_as_percent_of_the_mean_size": 0.1, "mean_absolute_difference_in_changes_between_members_as_percent_of_their_mean_size": 4.0}}}, {"quantity": "shift from the substrate's own line, of a surface atom that the species has changed, in eV", "methods_and_checks": ["Plane-wave PAW DFT in VASP 6.6.1, as the difference of total energies with and without a core hole, corrected on a surface for the hole's periodic images. Each functional takes the same structure, which r²SCAN+rVV10 in our DFT code relaxed, mostly from a learned potential's proposal. Each element's binding energies are tied to one measured line, so the functionals' agreement on their size shows little, and it's their changes between members that test them. The runs have a frozen core, and on our test molecules r²SCAN's 2p shifts of Al, Si, P and S were on average 6 to 7% larger than all-electron PySCF's, by up to 0.6 eV, and some metals' were off by as large a share or more. A small shift whose initial- and final-state parts nearly cancel can be off by a larger one. A member with unlike atoms of an element gives the sort that its note names. Unless the quantity names an element, that atom can be of another element from one member to the next, as the one that binds comes first. Outside metals each face has its own zero, its vacuum level, so a change of binding energy between faces includes that of their potentials, and spectra wouldn't show it as it stands. Members can differ in their site and coverage, and their own records have the known errors."], "members": [{"member": "CH3F", "note": "2p3/2 of surface Ti bonded to 5 N, and to F of the species; its sort is unchecked against measurements", "r²SCAN": 0.14, "RPBE": 0.1, "PBEsol": 0.11}, {"member": "CH2F2", "note": "2p3/2 of surface Ti bonded to 5 N, and to F of the species; its sort is unchecked against measurements", "r²SCAN": 0.09, "RPBE": 0.06, "PBEsol": 0.06}], "agreement": {"margin": 0.1, "all methods": {"on_each_member's_sign": {"agree": 0, "disagree": 0, "too_close_to_tell": 2}, "on_each_pair's_order": {"agree": 0, "disagree": 0, "too_close_to_tell": 1}}, "RPBE against r²SCAN": {"on_each_member's_sign": {"agree": 0, "disagree": 0, "too_close_to_tell": 2}, "on_each_pair's_order": {"agree": 0, "disagree": 0, "too_close_to_tell": 1}, "mean_difference": -0.035, "mean_absolute_difference_as_percent_of_the_mean_size": 30.4, "mean_absolute_difference_in_changes_between_members_as_percent_of_their_mean_size": null}, "PBEsol against r²SCAN": {"on_each_member's_sign": {"agree": 1, "disagree": 0, "too_close_to_tell": 1}, "on_each_pair's_order": {"agree": 0, "disagree": 0, "too_close_to_tell": 1}, "mean_difference": -0.03, "mean_absolute_difference_as_percent_of_the_mean_size": 26.1, "mean_absolute_difference_in_changes_between_members_as_percent_of_their_mean_size": null}}}]}